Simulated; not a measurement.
{"formula": "SrIr4Bi12", "space_group": "Im-3", "property": "relaxed structure and formation energy", "method": {"name": "r²SCAN+rVV10", "program": "dft"}, "notes": ["A learned potential took the relaxation's first steps, and DFT finished it. No distortion of lower symmetry was looked for, except any that an order of spins or orbitals brings, so the crystal may be unstable against one.", "The hull is built from a list of measured and predicted phases of these elements, in the same method. Most of those were relaxed by a learned potential and then loosely by DFT, which in a few left the potential's cell as it was.", "In our tests the cohesive energies of 22 transition metals missed by 0.4 eV per atom on average, and a compound carries its elements' errors in proportion.", "Without spin–orbit coupling, which lowers free atoms of Tl, Pb, Bi and Po, the cohesive energy is too high.", "The states at the Fermi level are averaged over about 0.1 eV.", "The formation energy is relative to fcc Sr (ferromagnetic in r²SCAN+rVV10, unlike the real metal; the moments lower that metal by about 8 meV per Sr atom), fcc Ir and rhombohedral Bi.", "Our list of phases has no other structure of this formula, so none was compared."], "structure": {"cell": {"a": 9.769}, "sites": [["Sr", "2a", 0, 0, 0], ["Ir", "8c", 0.25, 0.25, 0.25], ["Bi", "24g", 0, 0.1583, 0.3367]], "relaxed_in": "r²SCAN+rVV10", "before_relaxation": {"source": "a calculated one from the Alexandria database", "space_group": "Im-3", "cell": {"a": 9.892}, "sites": [["Sr", "2a", 0, 0, 0], ["Ir", "8c", 0.25, 0.25, 0.25], ["Bi", "24g", 0, 0.1589, 0.3362]]}}, "values": {"formation_energy_eV_per_atom": -0.167, "energy_above_hull_meV_per_atom": 7, "cohesive_energy_eV_per_atom": 3.87, "band_gap_eV": 0.0, "states_at_fermi_level_per_eV_per_atom": 0.31, "unenhanced_sommerfeld_coefficient_mJ_per_K2_per_mol_of_atoms": 0.74, "density_g_per_cm3": 11.98, "volume_Å3_per_atom": 27.42, "magnetic_order": "none", "formation_energy_with_spin_orbit_eV_per_atom": -0.1, "band_gap_with_spin_orbit_eV": 0.0, "states_at_fermi_level_with_spin_orbit_per_eV_per_atom": 0.28, "dimensions_of_bonding": 3, "is_polar": false, "nearest_neighbours_Å": {"Ir–Bi": 2.74, "Sr–Bi": 3.63}, "neighbours": {"Sr": "12 Bi at 3.63 Å [distorted icosahedron]", "Ir": "6 Bi at 2.74 Å [octahedron, angles 85 to 95°]", "Bi": "2 Ir at 2.74 Å (126° apart), 2 Bi at 3.09 and 3.19 Å and 1 Sr at 3.63 Å"}, "lowest_mixture_of_other_formulas": [{"formula": "IrBi3", "space_group": "Im-3", "share_of_atoms": 0.471, "formation_energy_eV_per_atom": -0.052, "structure_is_by_analogy": true}, {"formula": "IrBi2", "space_group": "P2_1/c", "share_of_atoms": 0.353, "formation_energy_eV_per_atom": -0.06, "structure_is_from": "the Materials Project"}, {"formula": "SrBi2", "space_group": "P2_1/m", "share_of_atoms": 0.176, "formation_energy_eV_per_atom": -0.726, "structure_is_by_analogy": true}], "energy_above_that_mixture_meV_per_atom": 7}, "notes_on_the_results": {"notes": ["The values with spin–orbit coupling rest on a further run, with no atom moved. All the others leave it out. In our tests on four compounds of Pb, formation energies lay 0.12 eV per atom below measured enthalpies on average without the coupling, and 0.03 below with it. The coupling's change in the states at the Fermi level is only rough, above all near a band's edge, since its tetrahedra aren't corrected for the bands' curvature.", "The relaxed crystal is itself among the listed phases, one from Alexandria.", "No lower state came from starting with parallel or opposed spins."], "on_the_method": {"known_error": "On compounds with a large volume per atom in our tests, it missed measured formation enthalpies by 0.06 eV per atom and volumes by 1.7% on average. Its competing phases and elements may have used any of our builds. Put on one zero, their energies agreed within 0.13 meV per atom in nine of ten, but about one magnetic run in fifty ended in another state."}}, "run_times": {"relaxation_and_ground_state": ["The learned potential PET-MAD, first guess at the structure, which DFT may not use (17 atoms): 11 s on 4 vCPUs (Intel Xeon).", "r²SCAN+rVV10 single point, 6 runs (17 atoms): from 13 s (108 k-points, light settings) to 47 s (5×5×5 k-mesh, spin-polarised, light settings) on 4 vCPUs, summing to 2.1 min.", "r²SCAN+rVV10 single point, 2 runs (spin-polarised, light settings): 21 s (17 atoms, 5×5×5 k-mesh) and 21 s (34 atoms, 54 k-points) on 16 vCPUs (AMD EPYC).", "r²SCAN+rVV10 single point (34 atoms, 54 k-points, spin-polarised, light settings): 4 s on one H100 GPU.", "r²SCAN+rVV10 relaxation (17 atoms, 5×5×5 k-mesh, 5 steps): 9 s on 16 vCPUs (AMD EPYC).", "r²SCAN+rVV10 single point with band energies (17 atoms, 5×5×5 k-mesh, bands at 35 k-points): 53 s on 4 vCPUs (Intel Xeon Platinum 8488C).", "r²SCAN+rVV10 single point with density of states (17 atoms, 4×4×4 k-mesh, 8×8×8 k-mesh for the density of states): 24 s on 4 vCPUs (Intel Xeon 6975P-C).", "r²SCAN+rVV10+SOC single point with density of states (17 atoms, 4×4×4 k-mesh, 8×8×8 k-mesh for the density of states): 33 s on 16 vCPUs (AMD EPYC).", "Together these used 37 vCPU-minutes and 4 s of an H100."]}}